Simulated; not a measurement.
{"molecule": "RuCl2(CO)4", "what": "The cross section and rate for the ionisation of tetracarbonyldichlororuthenium by electrons, with its polarisability, in the gas", "formula": "C4Cl2O4Ru", "ligands": {"CO": "carbonyl"}, "about": "Each species is calculated as one molecule in vacuum, in its lowest form found. Molecules are chosen to fill series, and some have never been made.", "series": ["The ions of MCl2(CO)4, in the gas", "The ions of Ru(CO)4X2, in the gas", "The ions of RuClₙ(CO)4, in the gas", "The ions of RuCl2(CO)ₙ, in the gas"], "method": {"structure": "The lowest form found of the neutral, a singlet, from starts that the learned potential OrbMol-v2 proposed. It was relaxed in ωB97X-D3(BJ), in PySCF.", "cross_section": "The binary-encounter-Bethe (BEB) model of Kim and Rudd (Phys. Rev. A 50, 3954), a formula with no fitted constant, on the binding and kinetic energies of Hartree–Fock orbitals from PySCF 2.15.1. Those are in def2-TZVP. The level with the largest share (90%) of the orbital that ωB97X-D3(BJ)'s ion lacks is moved to ωB97M-V's vertical ionisation energy, as is any that lies above that, and the others keep Hartree–Fock's energies, which are often too deep. The rates depend strongly on those levels, so they're rougher than the peak. It's the total over all the ions that a collision gives, but leaves out excitation followed by autoionisation. Orbitals of like energies are listed together. Atoms beyond Ne have that basis uncontracted, and SBKJC core potentials, after Huo and Kim (Chem. Phys. Lett. 319, 576). Ionisation from those cores is left out.", "on_G₀W₀'s_levels": "The same sum, on ωB97X-D3(BJ)'s orbitals in that basis, with their binding energies from PySCF's G₀W₀ (density-fitted, by analytic continuation), and with no level moved. Each estimates a band of the photoelectron spectrum, without spin–orbit coupling, though beyond about 20 eV a real band often breaks up into satellites. Levels that DFT puts deeper than 40 eV only keep DFT's energies, and are marked so. A level's make-up is Löwdin's, in the free atoms' orbitals.", "dipole_and_polarisability": "ωB97M-V without its VV10 term, in PySCF, with all electrons in x2c-TZVPPall and diffuse functions. The polarisability is the electronic part alone, from the dipole in small static fields."}, "checks_against_measurements": ["On 1 measured peak cross section of a transition metal's compound, BEB on Hartree–Fock's levels is off by 0.30 Å² (2.0%), but that is too few to judge. BEB on G₀W₀'s levels is off by 9.7%.", "The rates, and the cross sections away from the peak, aren't checked.", "On 23 measured first photoelectron bands of transition metals' compounds (mostly closed shells), G₀W₀ is off by a mean of 0.25 eV (2.6%) and at most 0.7 eV, which passes the limit of 5% that was set beforehand. Their deeper levels aren't checked.", "On 16 measured polarisabilities (of hydrides, halides, three metallocenes and OsO4), ωB97M-V is off by a mean of 0.31 Å³ (3.6%), which passes the limit of 6% that was set beforehand, as do its trends. It had no case like this one, so this counts as unchecked."], "vertical_ionisation_energy_eV": {"ωB97M-V": 9.64, "PBE0-D3(BJ)": 9.43, "r²SCAN-D4": 9.3, "B2GP-PLYP-D3(BJ)": 9.48}, "Hartree–Fock_orbitals_[binding_eV,kinetic_eV,electrons]": [[10.8, 34.4, 2, "moved to the ionisation energy"], [10.9, 24.8, 2], [11.0, 30.0, 4], [12.6, 27.4, 4], [13.8, 59.8, 2], [14.3, 56.6, 4], [18.1, 50.9, 2], [18.9, 54.1, 10], [19.5, 51.0, 10], [20.4, 50.0, 2], [23.4, 70.6, 6], [23.8, 64.1, 2], [27.8, 15.0, 4], [42.8, 78.5, 8], [62.9, 59.8, 6], [90.3, 37.3, 2], [311.3, 436.1, 8], [563.7, 794.4, 8]], "BEB_cross_section_Å²": {"10 eV": 0.0486, "12 eV": 0.682, "15 eV": 2.61, "20 eV": 5.96, "30 eV": 12.3, "50 eV": 18.3, "70 eV": 20.0, "100 eV": 20.1, "200 eV": 16.8, "500 eV": 10.3, "1000 eV": 6.34}, "its_peak": {"eV": 85, "Å²": 20.3}, "BEB_rate_coefficient_for_Maxwellian_electrons_m³_per_s": {"kT = 2 eV": {"value": 4e-16, "with_the_methods'_highest_and_lowest_ionisation_energies": [4e-16, 4.4e-16]}, "kT = 3 eV": {"value": 3.4e-15, "with_the_methods'_highest_and_lowest_ionisation_energies": [3.4e-15, 3.6e-15]}, "kT = 5 eV": {"value": 2.3e-14, "with_the_methods'_highest_and_lowest_ionisation_energies": [2.3e-14, 2.3e-14]}, "kT = 10 eV": {"value": 1.2e-13, "with_the_methods'_highest_and_lowest_ionisation_energies": [1.2e-13, 1.3e-13]}}, "on_G₀W₀'s_levels": {"G₀W₀_levels_[binding_eV,kinetic_eV,electrons,make-up]": [[9.7, 38.3, 2, "74% Cl 3p, 22% Ru 4d"], [9.9, 33.1, 2, "83% Cl 3p"], [10.1, 25.3, 2, "98% Cl 3p"], [10.2, 32.0, 2, "84% Cl 3p"], [11.6, 30.9, 2, "75% Cl 3p"], [11.7, 57.6, 2, "64% Ru 4d"], [11.8, 30.3, 2, "73% Cl 3p"], [12.0, 55.8, 2, "64% Ru 4d"], [12.2, 47.9, 2, "55% Ru 4d, 30% Cl 3p"], [15.8, 51.8, 2, "36% C 2s, 28% C 2p"], [17.2, 55.0, 14, "57% O 2p, 27% C 2p"], [17.6, 51.0, 6, "55% O 2p, 33% C 2p"], [17.8, 57.1, 2, "38% O 2p"], [20.2, 69.6, 6, "49% O 2p, 21% C 2s"], [20.5, 60.7, 2, "33% O 2p, 27% C 2s"], [23.4, 15.3, 4, "90% Cl 3s"], [36.4, 79.7, 8, "57% O 2s"], [55.6, 60.2, 6, "98% Ru 4p", "DFT's"], [79.1, 37.5, 2, "93% Ru 4s", "DFT's"], [284.6, 435.3, 8, "99% C 1s", "DFT's"], [526.8, 793.7, 8, "100% O 1s", "DFT's"]], "BEB_cross_section_Å²": {"10 eV": 0.0452, "12 eV": 1.17, "15 eV": 3.83, "20 eV": 8.22, "30 eV": 15.7, "50 eV": 22.2, "70 eV": 23.9, "100 eV": 23.7, "200 eV": 19.5, "500 eV": 11.8, "1000 eV": 7.24}, "its_peak": {"eV": 81, "Å²": 24.1}, "BEB_rate_coefficient_for_Maxwellian_electrons_m³_per_s": {"kT = 2 eV": 6.3e-16, "kT = 3 eV": 4.9e-15, "kT = 5 eV": 3.1e-14, "kT = 10 eV": 1.6e-13}, "agreement": "Its first level, at 9.69 eV, is within 1% of ωB97M-V's vertical ionisation energy without its spin–orbit shift. Its peak is 19% above that on Hartree–Fock's levels, and its rate at kT = 3 eV is 46% above theirs."}, "in_ωB97M-V": {"dipole_moment_D": 5.54, "mean_polarisability_Å³": 18.1}, "atoms_in_ωB97X-D3(BJ)_Å": "Ru 0.000 0.000 0.000; Cl -1.957 1.002 -0.911; Cl -0.635 -2.135 -0.837; C 0.440 1.754 0.640; O 0.679 2.795 1.006; C 1.548 -0.888 0.702; O 2.451 -1.433 1.106; C 0.797 0.294 -1.789; O 1.186 0.432 -2.833; C -1.143 -0.444 1.556; O -1.845 -0.721 2.387", "run_times": ["ωB97X-D3(BJ) relaxations of a neutral species, with its vibrations, and its single points in four functionals and with spin–orbit coupling, and its ions at that structure, its Hartree–Fock orbitals and its dipole in small fields, in PySCF (11 atoms): 2,345 s on 16 vCPUs (AMD EPYC).", "ωB97X-D3(BJ) single points of a neutral and its cation, with the neutral's Hartree–Fock orbitals and G0W0 levels, in PySCF (11 atoms): 310 s on 16 vCPUs (Intel Xeon)."]}